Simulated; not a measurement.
{"formula": "Fe4Ge", "space_group": "P-1", "property": "magnetic moments under pressure", "method": {"name": "r²SCAN, from cells of slightly less and more volume with the shape and atoms relaxed, at 0 K", "program": "dft", "known_error": "In our tests of r²SCAN on three strongly magnetic metals, the net moment's fall with pressure was within 12% of the measured one in two of them, but three times too small in YFe₂, and in 29 crystals whose d ln m/d ln V was 1 or more, another meta-GGA found no magnetic order in half, and typically differed by a factor of two in the rest."}, "notes": ["The remaining notes are on the crystal's structure and ground state.", "r²SCAN puts the magnetic metals Cr, Fe and Co too low in energy beside many of their compounds, so one that has been made can seem unstable, most of all where that element is among its competing phases.", "r²SCAN can give a metal moments that are too large, or that the real one lacks, and can choose the wrong order."], "values": {"log_moment_slope_with_log_volume": 0.59, "hydrostatic_bulk_modulus_GPa": 165}, "structure": {"cell": {"a": 4.774, "b": 4.732, "c": 6.318, "alpha": 71.31, "beta": 77.89, "gamma": 64.09}, "sites": [["Fe", "2i", 0.0577, 0.232, 0.3944], ["Fe", "2i", 0.2541, 0.2537, 0.999], ["Fe", "2i", 0.3451, 0.7577, 0.8009], ["Fe", "2i", 0.4319, 0.2592, 0.594], ["Ge", "2i", 0.1601, 0.7343, 0.2145]], "relaxed_in": "r²SCAN", "starting_structure": "a guess, made by putting other elements into another crystal's structure, and relaxing or resizing it with learned potentials"}, "ground_state": {"method": "r²SCAN", "program": "dft", "energy_above_hull_meV_per_atom": 5, "magnetic_order": "ferromagnetic"}, "notes_on_the_results": {"notes": ["With 2% less and more volume (steps of 0.02 in ln V), and the shape and atoms relaxed, in the same magnetic order, the pressure changes by +3.48 and −3.14 GPa, which is a bulk modulus of 165 GPa. Each 1% of volume changes a by 0.34%, b by 0.32% and c by 0.33%, and the angles too.", "The integral of the spin density's size, which is 2.30 μB per atom, changes by −1.18% when squeezed and by +1.18% when stretched, so d ln m/d ln V is 0.59. The net moment changes by −0.099 and +0.101 μB per formula unit."]}, "run_times": {"this_property": ["r²SCAN relaxation in a fixed cell, 9 runs (10 atoms, 770 k-points, spin-polarised): from 43 s (1 step) to 1.9 min (3 steps) on 16 vCPUs (AMD EPYC), summing to 11 min."]}}